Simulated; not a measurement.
{"formula": "Cs2Pb(SeO3)2", "space_group": "R-3m", "property": "relaxed structure and formation energy", "method": {"name": "r²SCAN", "program": "dft", "known_error": "On oxides and halides in our tests, it missed measured formation enthalpies by 0.07 eV per atom and volumes by 1% on average. Its competing phases and elements may have used any of our builds. Put on one zero, their energies agreed within 0.13 meV per atom in nine of ten, but about one magnetic run in fifty ended in another state."}, "notes": ["A learned potential took the relaxation's first steps, and DFT finished it. No distortion of lower symmetry was looked for, except any that an order of spins or orbitals brings, so the crystal may be unstable against one.", "The values with spin–orbit coupling rest on a further run, with no atom moved. All the others leave it out. In our tests on four compounds of Pb, formation energies lay 0.12 eV per atom below measured enthalpies on average without the coupling, and 0.03 below with it.", "The hull is built from a list of measured and predicted phases of these elements, in the same method. Most of those were relaxed by a learned potential and then loosely by DFT, which in a few left the potential's cell as it was.", "Without spin–orbit coupling, which lowers free atoms of Tl, Pb, Bi and Po, the cohesive energy is too high.", "The formation energy is relative to bcc Cs, fcc Pb, trigonal Se and O₂ molecules.", "Our list of phases has no other structure of this formula, so none was compared.", "The gap in r²SCAN is typically 20 to 30% too narrow, by our tests.", "With spin–orbit coupling a gap in r²SCAN is usually too narrow, so it needn't be nearer the real one than the gap without."], "values": {"formation_energy_eV_per_atom": -1.383, "energy_above_hull_meV_per_atom": 0, "cohesive_energy_eV_per_atom": 3.77, "band_gap_eV": 3.54, "gap_is_direct": false, "least_direct_gap_eV": 3.85, "density_g_per_cm3": 5.32, "volume_Å3_per_atom": 20.63, "magnetic_order": "none", "formation_energy_with_spin_orbit_eV_per_atom": -1.351, "band_gap_with_spin_orbit_eV": 3.21, "least_direct_gap_with_spin_orbit_eV": 3.53, "dimensions_of_bonding": 3, "is_polar": false, "nearest_neighbours_Å": {"Se–O": 1.7, "Pb–O": 2.57, "Cs–O": 3.24}, "neighbours": {"Cs": "9 O (3 at 3.24 and 6 at 3.27 Å), 3 Cs at 3.78 Å and 1 Se at 3.80 Å [3 more Se at 3.99 Å]", "Pb": "6 O at 2.57 Å [PbO₆ octahedron, angles 83 to 97°]", "Se": "3 O at 1.70 Å and 1 Cs at 3.80 Å", "O": "1 Se at 1.70 Å, 1 Pb at 2.57 Å (Se–O–Pb 115°) and 3 Cs (1 at 3.24 and 2 at 3.27 Å)"}, "lowest_mixture_of_other_formulas": [{"formula": "Cs2SeO3", "space_group": "Pnma", "share_of_atoms": 0.545, "formation_energy_eV_per_atom": -1.587, "structure_is_by_analogy": true}, {"formula": "PbSeO3", "space_group": "P2_1/m", "share_of_atoms": 0.455, "formation_energy_eV_per_atom": -1.117, "structure_is_from": "the Materials Project"}], "energy_above_that_mixture_meV_per_atom": -10}, "structure": {"cell": {"a": 6.082, "c": 21.251}, "sites": [["Cs", "6c", 0, 0, 0.1995], ["Pb", "3a", 0, 0, 0], ["Se", "6c", 0, 0, 0.3781], ["O", "18h", 0.1468, 0.8532, 0.5885]], "relaxed_in": "r²SCAN", "before_relaxation": {"source": "a calculated one, made by putting other elements into a structure from the Materials Project or the Crystallography Open Database and relaxing it with the learned potential PET-OMat", "space_group": "R-3m", "cell": {"a": 6.188, "c": 21.718}, "sites": [["Cs", "6c", 0, 0, 0.2009], ["Pb", "3a", 0, 0, 0], ["Se", "6c", 0, 0, 0.3766], ["O", "18h", 0.1471, 0.8529, 0.5903]]}}, "notes_on_the_results": {"notes": ["Through its 6 O, Pb shares corners with 6 Se. Through its 3 O, Se shares corners with 3 Pb. That count leaves out Cs.", "The relaxed crystal is itself among the listed phases, one built by analogy with a form of Cs₂CdSe₂O₆.", "No moments survive from a start with parallel spins.", "The band gap is indirect, from a point near k = (0.3, 0.37, 0.76) to the zone-boundary point k = (0, 0, 1.5). The least direct gap lies at the zone-boundary point k = (0, 0, 1.5). Here k is in the reciprocal axes of the conventional cell."]}, "run_times": {"relaxation_and_ground_state": ["r²SCAN single point, 3 runs (11 atoms): from 7 s (36 k-points) to 17 s (196 k-points) on 4 vCPUs, summing to 36 s.", "r²SCAN relaxation (11 atoms, 50 k-points, 6 steps): 23 s on 4 vCPUs (Intel Xeon).", "r²SCAN single point with band energies, 3 runs (11 atoms, 50 k-points): from 11 s (bands at 26 k-points) to 16 s (bands at 49 k-points) on 4 vCPUs (AMD EPYC), summing to 39 s.", "r²SCAN+SOC single point with band energies, 2 runs (11 atoms, 36 k-points): 6 s (bands at 10 k-points) and 7 s (with a search for the band edges over many further k-points) on 16 vCPUs (AMD EPYC).", "Together these used 10 vCPU-minutes."]}}